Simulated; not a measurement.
{"formula": "HfCuSiAs", "space_group": "P4/nmm", "property": "Seebeck coefficient against doping and temperature", "of": {"carriers": "electrons"}, "method": {"name": "Boltzmann equation at a constant relaxation time, on r²SCAN's bands with spin–orbit coupling", "program": "The DFT code and BoltzTraP2 26.3.1", "known_error": "In our tests on six undoped semimetals at 300 K, it had the wrong sign in four, and missed the measured coefficients by 9 to 177 μV/K. In later tests with the DFT code on ScAs and WSi₂, whose bands overlap by over 1 eV, it had the right signs, and missed their small coefficients by up to 7 μV/K. Our only test on a doped crystal whose bands overlap by over 0.1 eV in r²SCAN was Cu₃SbSe₄, which is really a semiconductor, and there it missed measured coefficients by up to 340 μV/K. Our checks add no k-points between the lines that a note describes, so a value can occasionally be off by several times what they show, above all where many bands cross near an edge, as in a supercell."}, "notes": ["Each mass is that of one parabolic band with as many electrons and the same conductivity or Seebeck coefficient. Those are of the electrons alone, and count the undoped crystal's own among them.", "The values without an axis are for grains of all orientations side by side.", "While one sign of carrier conducts, the coefficient depends on how the relaxation time changes with energy, and not on its length. The second set of values has scattering in proportion to the density of states, which in doped crystals missed measurements by more, nearly always falling short, and sometimes had the wrong sign. Among undoped semimetals it had the measured sign in CoSi, NbP, NbAs, TaAs and ScAs, but on r²SCAN's bands not in Fe₂VAl.", "Doping only moves the Fermi level in the static crystal's bands, which is crude at 10²¹ per cm³. Phonon drag and polarons are left out, and whether the crystal can be so doped or so heated isn't calculated."], "caution": "Some of these results are doubtful; see the notes after them.", "structure": {"origin_choice": 2, "cell": {"a": 3.622, "c": 9.675}, "sites": [["Hf", "2c", 0.25, 0.25, 0.2813], ["Cu", "2a", 0.75, 0.25, 0], ["Si", "2b", 0.75, 0.25, 0.5], ["As", "2c", 0.25, 0.25, 0.8211]], "relaxed_in": "r²SCAN", "starting_structure": "a calculated one from the Materials Project"}, "values": {"net_doping_per_cm3": [1e+18, 1e+19, 1e+20, 1e+21], "seebeck_coefficient_microvolt_per_K": {"300 K": [-5, -5, -5, -3], "600 K": [-13, -13, -12, -9], "900 K": [-17, -17, -17, -14]}, "seebeck_coefficient_with_scattering_by_density_of_states_microvolt_per_K": {"300 K": [4, 4, 5, 7], "600 K": [5, 5, 6, 10], "900 K": [4, 4, 5, 10]}, "seebeck_coefficient_by_axis_microvolt_per_K": {"a": {"300 K": [-6, -6, -6, -3], "600 K": [-14, -14, -13, -8], "900 K": [-19, -19, -18, -13]}, "c": {"300 K": [-1, -1, -1, -7], "600 K": [-4, -4, -5, -15], "900 K": [-6, -6, -8, -22]}}, "conductivity_over_relaxation_time_1e18_per_ohm_m_s": {"300 K": [240, 250, 250, 260], "600 K": [240, 240, 240, 260], "900 K": [240, 240, 240, 250]}, "conductivity_over_relaxation_time_by_axis_1e18_per_ohm_m_s": {"a": {"300 K": [330, 330, 330, 350], "600 K": [320, 320, 320, 350], "900 K": [310, 310, 320, 340]}, "c": {"300 K": [76, 76, 77, 79], "600 K": [78, 78, 78, 82], "900 K": [81, 81, 81, 86]}}, "undoped_seebeck_coefficient_microvolt_per_K": {"300 K": -5, "600 K": -13, "900 K": -17}, "undoped_seebeck_coefficient_with_scattering_by_density_of_states_microvolt_per_K": {"300 K": 4, "600 K": 5, "900 K": 4}, "undoped_seebeck_coefficient_by_axis_microvolt_per_K": {"a": {"300 K": -6, "600 K": -14, "900 K": -19}, "c": {"300 K": -1, "600 K": -4, "900 K": -6}}, "undoped_conductivity_over_relaxation_time_1e18_per_ohm_m_s": {"300 K": 240, "600 K": 240, "900 K": 240}, "undoped_conductivity_over_relaxation_time_by_axis_1e18_per_ohm_m_s": {"a": {"300 K": 330, "600 K": 320, "900 K": 310}, "c": {"300 K": 76, "600 K": 78, "900 K": 81}}, "undoped_carriers_of_each_sign_per_cm3": {"300 K": 7.4e+20, "600 K": 7.9e+20, "900 K": 8.8e+20}, "fermi_level_above_the_conduction_band_bottom_eV": {"300 K": [0.23, 0.23, 0.24, 0.33], "600 K": [0.23, 0.23, 0.24, 0.33], "900 K": [0.22, 0.22, 0.23, 0.32]}, "conductivity_mass_in_electron_masses": {"300 K": [0.16, 0.16, 0.17, 0.23], "600 K": [0.17, 0.18, 0.18, 0.24], "900 K": [0.2, 0.2, 0.21, 0.26]}, "seebeck_mass_in_electron_masses": {"300 K": [0.68, 0.68, 0.69, 0.75], "600 K": [0.78, 0.78, 0.78, 0.79], "900 K": [0.84, 0.84, 0.84, 0.84]}, "highest_power_factor_over_relaxation_time_1e10_W_per_m_K2_s": {"300 K": 0.74, "600 K": 4.1, "900 K": 7.2}, "doping_at_that_power_factor_per_cm3": {"300 K": 1e+17, "600 K": 1e+17, "900 K": 1e+17}, "seebeck_coefficient_at_that_power_factor_microvolt_per_K": {"300 K": -5, "600 K": -13, "900 K": -17}, "overlap_of_these_bands_eV": 0.69}, "ground_state": {"method": "r²SCAN", "program": "dft", "energy_above_hull_meV_per_atom": 12, "magnetic_order": "none"}, "notes_on_the_results": {"notes": ["The undoped crystal's own electrons and holes change the coefficient by 10 μV/K or more up to 10²¹ per cm³ at 300 K, up to 10²¹ at 600 K and up to 10²¹ at 900 K, and the second set's often at heavier doping and lower temperature too. Those values hang on the overlap, and on giving electrons and holes the same relaxation time. r²SCAN can close a real gap.", "The bands have an overlap of 0.69 eV, against an overlap of 0.77 eV without spin–orbit coupling. A narrow gap or an overlap can change much with the method, and these results with it.", "Within 0.3 eV of their bottom, the conduction bands have minima at a point near k = (0.32, 0.14, 0) (8 valleys) and at a point near k = (0.48, 0, 0.35) (8 valleys, 0.04 eV higher). Here k is in the reciprocal axes of the conventional cell. Valleys with a barrier of under 15 meV between them count as one. Where two bands cross, the interpolation can make the crossing look like a valley.", "The sums count the calculated bands' states within 1.2 eV of the band edges, with BoltzTraP2's limit on the Fermi function's argument (fd._FD_XMAX) set to 60. For the second set, our script finds the mean squared velocity at each energy in bins of 0.005 meV, on up to eight randomly shifted k-meshes.", "BoltzTraP2 interpolated the bands from 1,992 k-points that symmetry leaves distinct, and misses further points in and around the overlap by about 8 meV. The crystal's lattice planes lie up to 9.7 Å apart, so each k-point near a band edge was put on a line of 12 across the zone, at right angles to those planes. As a check, the sums were repeated with lines of half as many, and with a Fourier series that is smoother from one line to the next, and on a coarser mesh of the interpolated bands, each time with other random shifts. That changes the given tables of Seebeck coefficients and conductivities by 2% or less, with a coefficient's size taken as at least 86 μV/K and at most 500.", "If the real crystal has a gap, even HSE06 may leave it too narrow or closed, since the structure was relaxed without one, which can move the bonds that set it.", "The undoped values hang on the overlap, and the coefficient above all on the assumption that electrons and holes have the same relaxation time. At 300, 600 and 900 K the two sets disagree even in its sign, so the bands alone don't settle it.", "The highest power factor is sought among the dopings of 10¹⁷ to 10²¹ per cm³ that give the coefficient the carriers' own sign, and leave the Fermi level within 0.5 eV of the overlap. At 300, 600 and 900 K it is still rising at one of those limits. At 300, 600 and 900 K its coefficient is under 100 μV/K in size, so the carriers' own conduction of heat would leave a poor thermoelectric."]}, "run_times": {"this_property": ["r²SCAN+SOC single point with band energies, 4 runs (8 atoms, 384 k-points): from 17 s (bands at 42 k-points) to 76 s (bands at 260 k-points) on 16 vCPUs (AMD EPYC), summing to 2.9 min.", "r²SCAN+SOC single point with band energies, 6 runs (8 atoms, 384 k-points): from 1.7 min to 3.9 min (both of those: bands at 212 k-points) on 4 vCPUs (Intel Xeon), summing to 14 min.", "BoltzTraP2, band interpolation and Boltzmann transport, 4 runs (8 atoms, 7 bands): from 48 s to 1.8 min (both of those: 1,992 irreducible k-points) on 4 vCPUs (AMD EPYC), summing to 5.3 min.", "BoltzTraP2, band interpolation and search for valleys (8 atoms, 7 bands, 724 irreducible k-points): 19 s on 4 vCPUs (AMD EPYC).", "Together these used 2.1 vCPU-hours."]}}